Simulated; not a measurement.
{"formula": "Ti4FeIr", "space_group": "P4/mmm", "property": "Bader charges", "method": {"name": "r²SCAN, with Bader's analysis of the density", "program": "our DFT code", "known_error": "In our tests on over 100 crystals, our DFT code's and VASP's mean charges of an element differed by 0.01 e in the median, and by about 0.3 e at most, in perchlorates, where our DFT code's match a calculation with all the electrons."}, "notes": ["A Bader charge is not an oxidation state: in a salt it's usually smaller, and in an alloy it also counts how the atoms share the space.", "Our own script averages the atoms' charges, and gives any maximum of the density on a bond between two like atoms of a non-metal or metalloid to those atoms.", "Electrons between the atoms, as in an electride, count as an atom's unless the density has a maximum there.", "The values leave out spin–orbit coupling.", "The remaining notes are on the crystal's structure and ground state.", "r²SCAN puts the magnetic metals Cr, Fe and Co too low in energy beside many of their compounds, so one that has been made can seem unstable, most of all where that element is among its competing phases."], "caution": "The crystal's structure or ground state is in some doubt; see the notes after the results.", "values": {"mean_charges_e": {"Ti": 0.85, "Fe": -1.46, "Ir": -1.81}, "mean_basin_volumes_Å3": {"Ti": 11.9, "Fe": 17.9, "Ir": 22.2}, "electrons_outside_the_atoms_per_formula_unit": 0.14}, "structure": {"cell": {"a": 3.026, "c": 9.652}, "sites": [["Ti", "2g", 0, 0, 0.3347], ["Ti", "2h", 0.5, 0.5, 0.1493], ["Fe", "1a", 0, 0, 0], ["Ir", "1d", 0.5, 0.5, 0.5]], "relaxed_in": "r²SCAN", "starting_structure": "a calculated one from the Alexandria database"}, "ground_state": {"method": "r²SCAN", "program": "our DFT code", "energy_above_hull_meV_per_atom": 63, "magnetic_order": "ferromagnetic", "kind_of_order_is_decided_in_this_method": false}, "notes_on_the_results": {"notes": ["The density has maxima away from the nuclei, whose 0.14 electrons per formula unit belong to no atom.", "The remaining notes are on the crystal's structure and ground state.", "The magnetic order is undecided, since the lowest states are too close to rank with confidence. DFT often gives a metal weak moments that the real one lacks, so this one's may not be real."]}, "run_times": {"this_property": ["Our DFT code, r²SCAN single point with Bader charges, 2 runs (6 atoms, 972 k-points, spin-polarised): 82 s to 1.9 min each on 4 vCPUs (AMD EPYC)."]}}